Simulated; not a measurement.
{"material": "amorphous La₀.₈Be₀.₂O₁.₄ on GaN", "family": "amorphous insulators on GaN and silicon carbide", "design": {"channel": "GaN", "host": "La", "guest": "Be", "share": 0.2, "nitrogen": 0}, "what": "one periodic stack of amorphous La₀.₈Be₀.₂O₁.₄ and GaN(0001), with two interfaces", "formula": "Be9Ga120La36H18N120O72", "method": "Quenched from the melt with the learned potential PET-MAD, and partly relaxed in r²SCAN with the channel's inner planes held. The barriers use this stack's line-up, HSE06 edges for the channel, and dielectric-dependent PBE0 edges for the vibrating glass. The channel is two mirrored halves, whose backs are capped with hydrogen and face each other across a gap.", "check_against_measurements": {"summary": "Barriers for holes were compared with 18 photoemission values from three groups, mostly of simple oxides on GaN. A change of insulator within one group's values was 0.63 eV off, against 1.03 eV for predicting no change, but among the metal oxides alone it was hardly better than predicting no change. Barriers for electrons failed the same check (1.6 eV off, no better than no change), and oxynitrides, the interface's own dipole and the other properties are unchecked.", "properties": {"barrier for holes": {"bar": "missed, with an error in a change of 0.63 eV, where 0.5 was allowed and predicting no change gives 1.03", "least_change_taken_as_resolved": "0.65 eV"}}, "failed": {"barrier for electrons": "an error in a change of 1.63 eV, against a bar of 0.50 and 1.60 for predicting no change"}}, "known_limit": "Against 12 measured cases on GaN and SiC, ten of this method's conduction edges were within about 0.8 eV, as often high as low. MgO's was about 3 eV too low, and that of an oxide of Al and Ti 1.5 eV too high. So a change in the barrier for electrons between insulators was no better than predicting none.", "caveats": ["By our own rule, a cell is partly crystallised if its cations' strongest Bragg peak is over half a perfect crystal's. Glassy ones have 0.15 to 0.4 of it, and some lie between.", "The hybrid's gaps of these glasses can miss those of real films by about 2 eV either way. Silica's is 9.9 eV against a measured 8.9 (Afanas'ev and Stesmans, 2000), and MgO's barriers on GaN are 2.3 eV for holes and 0.1 for electrons, against a measured 1.2 and 2.8 (Supardan and colleagues, 2019)."], "against_photoemission": "This very pair wasn't compared. In the check's La₂O₃ on GaN, the barrier for holes is 0.97 eV below one group's measured value. This design may miss by another amount.", "quench_ps": 13.8, "partly_crystallised": false, "strongest_bragg_peak_of_the_cations": 0.324, "barriers_ev": {"electrons": 2.197, "holes": -0.115}, "r2scan_gap_at_one_k_point_ev": 1.694, "largest_force_left_ev_angstrom": 0.088, "structure_from_learned_potential": {"lattice_angstrom": [[9.567, 5.524, 0.0], [-9.567, 5.524, 0.0], [0.0, 0.0, 48.405]], "sites_fractional": [["Ga", 0.0009, 0.5029, 0.5785], ["Ga", 0.1681, 0.8341, 0.5722], ["Ga", 0.0, 0.0001, 0.5815], ["Ga", 0.1614, 0.3314, 0.5809], ["Ga", 0.3416, 0.6676, 0.5826], ["Ga", 0.3381, 0.1721, 0.5805], ["Ga", 0.4978, 0.4978, 0.5699], ["Ga", 0.6715, 0.8339, 0.5806], ["Ga", 0.5009, 0.9996, 0.5812], ["Ga", 0.6732, 0.3436, 0.5797], ["Ga", 0.8358, 0.6647, 0.5787], ["Ga", 0.8308, 0.1714, 0.5827], ["N", 0.1747, 0.6689, 0.5669], ["N", 0.3354, 0.003, 0.5666], ["N", 0.1668, 0.166, 0.5675], ["N", 0.3295, 0.4978, 0.5664], ["N", 0.5049, 0.8345, 0.5673], ["N", 0.5031, 0.3336, 0.5648], ["N", 0.6681, 0.666, 0.5658], ["N", 0.8355, 0.0047, 0.5678], ["N", 0.6644, 0.17, 0.5676], ["N", 0.8369, 0.5037, 0.5644], ["N", 0.0002, 0.8345, 0.5659], ["N", 0.9975, 0.3338, 0.5667], ["Ga", 0.1677, 0.665, 0.5255], ["Ga", 0.336, 0.0024, 0.5255], ["Ga", 0.1664, 0.1664, 0.5268], ["Ga", 0.3297, 0.4995, 0.5252], ["Ga", 0.5008, 0.8336, 0.5268], ["Ga", 0.5008, 0.3309, 0.5246], ["Ga", 0.669, 0.6692, 0.5248], ["Ga", 0.834, 0.0018, 0.527], ["Ga", 0.6672, 0.167, 0.5269], ["Ga", 0.8334, 0.4999, 0.5251], ["Ga", 0.9987, 0.8341, 0.5251], ["Ga", 0.9986, 0.3321, 0.5264], ["N", 0.0, 0.5, 0.5128], ["N", 0.1667, 0.8333, 0.5128], ["N", 0.0, 0.0, 0.5128], ["N", 0.1667, 0.3333, 0.5128], ["N", 0.3333, 0.6667, 0.5128], ["N", 0.3333, 0.1667, 0.5128], ["N", 0.5, 0.5, 0.5128], ["N", 0.6667, 0.8333, 0.5128], ["N", 0.5, 0.0, 0.5128], ["N", 0.6667, 0.3333, 0.5128], ["N", 0.8333, 0.6667, 0.5128], ["N", 0.8333, 0.1667, 0.5128], ["Ga", 0.0, 0.5, 0.4723], ["Ga", 0.1667, 0.8333, 0.4723], ["Ga", 0.0, 0.0, 0.4723], ["Ga", 0.1667, 0.3333, 0.4723], ["Ga", 0.3333, 0.6667, 0.4723], ["Ga", 0.3333, 0.1667, 0.4723], ["Ga", 0.5, 0.5, 0.4723], ["Ga", 0.6667, 0.8333, 0.4723], ["Ga", 0.5, 0.0, 0.4723], ["Ga", 0.6667, 0.3333, 0.4723], ["Ga", 0.8333, 0.6667, 0.4723], ["Ga", 0.8333, 0.1667, 0.4723], ["N", 0.1667, 0.6667, 0.4591], ["N", 0.3333, 1.0, 0.4591], ["N", 0.1667, 0.1667, 0.4591], ["N", 0.3333, 0.5, 0.4591], ["N", 0.5, 0.8333, 0.4591], ["N", 0.5, 0.3333, 0.4591], ["N", 0.6667, 0.6667, 0.4591], ["N", 0.8333, 1.0, 0.4591], ["N", 0.6667, 0.1667, 0.4591], ["N", 0.8333, 0.5, 0.4591], ["N", 0.0, 0.8333, 0.4591], ["N", 1.0, 0.3333, 0.4591], ["Ga", 0.1667, 0.6667, 0.4187], ["Ga", 0.3333, 1.0, 0.4187], ["Ga", 0.1667, 0.1667, 0.4187], ["Ga", 0.3333, 0.5, 0.4187], ["Ga", 0.5, 0.8333, 0.4187], ["Ga", 0.5, 0.3333, 0.4187], ["Ga", 0.6667, 0.6667, 0.4187], ["Ga", 0.8333, 1.0, 0.4187], ["Ga", 0.6667, 0.1667, 0.4187], ["Ga", 0.8333, 0.5, 0.4187], ["Ga", 0.0, 0.8333, 0.4187], ["Ga", 1.0, 0.3333, 0.4187], ["N", 0.0, 0.5, 0.4055], ["N", 0.1667, 0.8333, 0.4055], ["N", 0.0, 0.0, 0.4055], ["N", 0.1667, 0.3333, 0.4055], ["N", 0.3333, 0.6667, 0.4055], ["N", 0.3333, 0.1667, 0.4055], ["N", 0.5, 0.5, 0.4055], ["N", 0.6667, 0.8333, 0.4055], ["N", 0.5, 0.0, 0.4055], ["N", 0.6667, 0.3333, 0.4055], ["N", 0.8333, 0.6667, 0.4055], ["N", 0.8333, 0.1667, 0.4055], ["Ga", 0.0, 0.5, 0.365], ["Ga", 0.1667, 0.8333, 0.365], ["Ga", 0.0, 0.0, 0.365], ["Ga", 0.1667, 0.3333, 0.365], ["Ga", 0.3333, 0.6667, 0.365], ["Ga", 0.3333, 0.1667, 0.365], ["Ga", 0.5, 0.5, 0.365], ["Ga", 0.6667, 0.8333, 0.365], ["Ga", 0.5, 0.0, 0.365], ["Ga", 0.6667, 0.3333, 0.365], ["Ga", 0.8333, 0.6667, 0.365], ["Ga", 0.8333, 0.1667, 0.365], ["N", 0.1667, 0.6667, 0.3518], ["N", 0.3333, 1.0, 0.3518], ["N", 0.1667, 0.1667, 0.3518], ["N", 0.3333, 0.5, 0.3518], ["N", 0.5, 0.8333, 0.3518], ["N", 0.5, 0.3333, 0.3518], ["N", 0.6667, 0.6667, 0.3518], ["N", 0.8333, 1.0, 0.3518], ["N", 0.6667, 0.1667, 0.3518], ["N", 0.8333, 0.5, 0.3518], ["N", 0.0, 0.8333, 0.3518], ["N", 1.0, 0.3333, 0.3518], ["H", 0.3333, 1.0, 0.3307], ["H", 0.1667, 0.1667, 0.3307], ["H", 0.3333, 0.5, 0.3307], ["H", 0.5, 0.8333, 0.3307], ["H", 0.6667, 0.6667, 0.3307], ["H", 0.6667, 0.1667, 0.3307], ["H", 0.8333, 0.5, 0.3307], ["H", 0.0, 0.8333, 0.3307], ["H", 1.0, 0.3333, 0.3307], ["Ga", 0.998, 0.4965, 0.9984], ["Ga", 0.169, 0.8268, 0.998], ["Ga", 0.0041, 0.9988, 0.0073], ["Ga", 0.1675, 0.3345, 0.9974], ["Ga", 0.3427, 0.6683, 0.9994], ["Ga", 0.3303, 0.1611, 0.9985], ["Ga", 0.4966, 0.4948, 0.9973], ["Ga", 0.6671, 0.8312, 0.0082], ["Ga", 0.4992, 0.0013, 0.0095], ["Ga", 0.6636, 0.3329, 0.9977], ["Ga", 0.83, 0.6657, 0.9962], ["Ga", 0.8302, 0.164, 0.9989], ["N", 0.17, 0.6619, 0.0124], ["N", 0.3291, 0.9952, 0.0139], ["N", 0.1675, 0.1682, 0.0134], ["N", 0.3338, 0.4981, 0.0125], ["N", 0.5032, 0.8358, 0.0154], ["N", 0.4964, 0.3292, 0.0122], ["N", 0.6639, 0.6626, 0.0127], ["N", 0.8353, 0.9988, 0.0139], ["N", 0.6676, 0.1683, 0.0137], ["N", 0.8315, 0.5007, 0.0118], ["N", 0.0009, 0.829, 0.0119], ["N", 0.9976, 0.3289, 0.0121], ["Ga", 0.1667, 0.6652, 0.0529], ["Ga", 0.3298, 0.9996, 0.0547], ["Ga", 0.1693, 0.17, 0.0542], ["Ga", 0.3336, 0.4992, 0.0529], ["Ga", 0.4982, 0.8313, 0.0562], ["Ga", 0.5, 0.333, 0.0527], ["Ga", 0.6663, 0.6626, 0.054], ["Ga", 0.8342, 0.0021, 0.0555], ["Ga", 0.6696, 0.1704, 0.0546], ["Ga", 0.8335, 0.4999, 0.0525], ["Ga", 0.9997, 0.8298, 0.0537], ["Ga", 0.0011, 0.334, 0.0528], ["N", 0.0, 0.5, 0.0669], ["N", 0.1667, 0.8333, 0.0669], ["N", 0.0, 0.0, 0.0669], ["N", 0.1667, 0.3333, 0.0669], ["N", 0.3333, 0.6667, 0.0669], ["N", 0.3333, 0.1667, 0.0669], ["N", 0.5, 0.5, 0.0669], ["N", 0.6667, 0.8333, 0.0669], ["N", 0.5, 0.0, 0.0669], ["N", 0.6667, 0.3333, 0.0669], ["N", 0.8333, 0.6667, 0.0669], ["N", 0.8333, 0.1667, 0.0669], ["Ga", 0.0, 0.5, 0.1073], ["Ga", 0.1667, 0.8333, 0.1073], ["Ga", 0.0, 0.0, 0.1073], ["Ga", 0.1667, 0.3333, 0.1073], ["Ga", 0.3333, 0.6667, 0.1073], ["Ga", 0.3333, 0.1667, 0.1073], ["Ga", 0.5, 0.5, 0.1073], ["Ga", 0.6667, 0.8333, 0.1073], ["Ga", 0.5, 0.0, 0.1073], ["Ga", 0.6667, 0.3333, 0.1073], ["Ga", 0.8333, 0.6667, 0.1073], ["Ga", 0.8333, 0.1667, 0.1073], ["N", 0.1667, 0.6667, 0.1205], ["N", 0.3333, 1.0, 0.1205], ["N", 0.1667, 0.1667, 0.1205], ["N", 0.3333, 0.5, 0.1205], ["N", 0.5, 0.8333, 0.1205], ["N", 0.5, 0.3333, 0.1205], ["N", 0.6667, 0.6667, 0.1205], ["N", 0.8333, 1.0, 0.1205], ["N", 0.6667, 0.1667, 0.1205], ["N", 0.8333, 0.5, 0.1205], ["N", 0.0, 0.8333, 0.1205], ["N", 1.0, 0.3333, 0.1205], ["Ga", 0.1667, 0.6667, 0.161], ["Ga", 0.3333, 1.0, 0.161], ["Ga", 0.1667, 0.1667, 0.161], ["Ga", 0.3333, 0.5, 0.161], ["Ga", 0.5, 0.8333, 0.161], ["Ga", 0.5, 0.3333, 0.161], ["Ga", 0.6667, 0.6667, 0.161], ["Ga", 0.8333, 1.0, 0.161], ["Ga", 0.6667, 0.1667, 0.161], ["Ga", 0.8333, 0.5, 0.161], ["Ga", 0.0, 0.8333, 0.161], ["Ga", 1.0, 0.3333, 0.161], ["N", 0.0, 0.5, 0.1742], ["N", 0.1667, 0.8333, 0.1742], ["N", 0.0, 0.0, 0.1742], ["N", 0.1667, 0.3333, 0.1742], ["N", 0.3333, 0.6667, 0.1742], ["N", 0.3333, 0.1667, 0.1742], ["N", 0.5, 0.5, 0.1742], ["N", 0.6667, 0.8333, 0.1742], ["N", 0.5, 0.0, 0.1742], ["N", 0.6667, 0.3333, 0.1742], ["N", 0.8333, 0.6667, 0.1742], ["N", 0.8333, 0.1667, 0.1742], ["Ga", 0.0, 0.5, 0.2146], ["Ga", 0.1667, 0.8333, 0.2146], ["Ga", 0.0, 0.0, 0.2146], ["Ga", 0.1667, 0.3333, 0.2146], ["Ga", 0.3333, 0.6667, 0.2146], ["Ga", 0.3333, 0.1667, 0.2146], ["Ga", 0.5, 0.5, 0.2146], ["Ga", 0.6667, 0.8333, 0.2146], ["Ga", 0.5, 0.0, 0.2146], ["Ga", 0.6667, 0.3333, 0.2146], ["Ga", 0.8333, 0.6667, 0.2146], ["Ga", 0.8333, 0.1667, 0.2146], ["N", 0.1667, 0.6667, 0.2278], ["N", 0.3333, 1.0, 0.2278], ["N", 0.1667, 0.1667, 0.2278], ["N", 0.3333, 0.5, 0.2278], ["N", 0.5, 0.8333, 0.2278], ["N", 0.5, 0.3333, 0.2278], ["N", 0.6667, 0.6667, 0.2278], ["N", 0.8333, 1.0, 0.2278], ["N", 0.6667, 0.1667, 0.2278], ["N", 0.8333, 0.5, 0.2278], ["N", 0.0, 0.8333, 0.2278], ["N", 1.0, 0.3333, 0.2278], ["H", 0.3333, 1.0, 0.2489], ["H", 0.1667, 0.1667, 0.2489], ["H", 0.3333, 0.5, 0.2489], ["H", 0.5, 0.8333, 0.2489], ["H", 0.6667, 0.6667, 0.2489], ["H", 0.6667, 0.1667, 0.2489], ["H", 0.8333, 0.5, 0.2489], ["H", 0.0, 0.8333, 0.2489], ["H", 1.0, 0.3333, 0.2489], ["O", 0.8241, 0.7888, 0.6609], ["La", 0.1345, 0.3246, 0.7817], ["O", 0.9909, 0.7969, 0.77], ["O", 0.3726, 0.1377, 0.6705], ["O", 0.2768, 0.8132, 0.9041], ["O", 0.1829, 0.813, 0.9611], ["O", 0.9316, 0.8439, 0.7131], ["La", 0.5805, 0.7016, 0.9316], ["O", 0.7071, 0.7949, 0.7867], ["La", 0.7452, 0.9843, 0.6508], ["O", 0.4263, 0.1301, 0.9118], ["O", 0.7952, 0.1171, 0.9627], ["La", 0.8318, 0.5052, 0.9332], ["O", 0.3397, 0.4119, 0.6668], ["O", 0.0452, 0.5877, 0.7304], ["O", 0.4904, 0.6846, 0.6709], ["O", 0.4308, 0.1694, 0.738], ["La", 0.1797, 0.939, 0.9242], ["O", 0.1123, 0.9394, 0.8551], ["La", 0.8614, 0.7049, 0.866], ["La", 0.3592, 0.8106, 0.6519], ["O", 0.0137, 0.0817, 0.7621], ["La", 0.2304, 0.5341, 0.7227], ["Be", 0.7456, 0.4388, 0.6843], ["O", 0.9807, 0.6982, 0.9043], ["La", 0.5421, 0.2189, 0.869], ["La", 0.5893, 0.0937, 0.9361], ["O", 0.8438, 0.6696, 0.617], ["La", 0.2147, 0.6382, 0.9358], ["O", 0.0777, 0.4346, 0.9061], ["O", 0.5518, 0.9736, 0.6748], ["Be", 0.2161, 0.4668, 0.8911], ["O", 0.6109, 0.0362, 0.7697], ["O", 0.7746, 0.442, 0.8627], ["O", 0.5533, 0.7588, 0.8331], ["O", 0.6851, 0.6053, 0.8276], ["O", 0.8273, 0.8831, 0.8369], ["O", 0.037, 0.1654, 0.8184], ["O", 0.1798, 0.108, 0.7011], ["O", 0.3051, 0.7783, 0.8112], ["La", 0.5953, 0.5761, 0.6425], ["La", 0.4289, 0.3254, 0.7051], ["Be", 0.2593, 0.0329, 0.689], ["O", 0.9115, 0.3427, 0.7876], ["La", 0.6924, 0.9398, 0.8693], ["O", 0.3754, 0.468, 0.8044], ["La", 0.9986, 0.3748, 0.6485], ["O", 0.3944, 0.3137, 0.8739], ["Be", 0.867, 0.8175, 0.6288], ["O", 0.2304, 0.5615, 0.7697], ["O", 0.2969, 0.8815, 0.7586], ["O", 0.0166, 0.3169, 0.7307], ["O", 0.9222, 0.1349, 0.8821], ["O", 0.9639, 0.1547, 0.6686], ["La", 0.9172, 0.3311, 0.8675], ["La", 0.4509, 0.7034, 0.7896], ["O", 0.1709, 0.3263, 0.9598], ["O", 0.7057, 0.8115, 0.6171], ["La", 0.9621, 0.1023, 0.7159], ["La", 0.4335, 0.0255, 0.8014], ["O", 0.3598, 0.5482, 0.9058], ["La", 0.8318, 0.3775, 0.7375], ["O", 0.9928, 0.968, 0.6194], ["La", 0.179, 0.9984, 0.7459], ["O", 0.196, 0.4164, 0.8612], ["O", 0.6042, 0.4214, 0.6704], ["O", 0.4102, 0.7111, 0.9638], ["O", 0.2084, 0.5679, 0.6726], ["Be", 0.5541, 0.776, 0.6982], ["O", 0.4231, 0.0006, 0.8493], ["La", 0.0233, 0.946, 0.8094], ["O", 0.3666, 0.6622, 0.6193], ["La", 0.5724, 0.2019, 0.6467], ["O", 0.4575, 0.7533, 0.7231], ["O", 0.994, 0.4915, 0.9604], ["O", 0.7027, 0.4741, 0.7684], ["La", 0.4619, 0.5337, 0.8556], ["O", 0.6937, 0.3992, 0.6163], ["O", 0.9859, 0.5219, 0.6153], ["Be", 0.3371, 0.5481, 0.666], ["O", 0.483, 0.987, 0.6188], ["O", 0.6248, 0.9183, 0.9146], ["O", 0.5502, 0.2676, 0.8162], ["O", 0.6573, 0.3123, 0.9604], ["O", 0.3324, 0.3894, 0.7425], ["La", 0.4541, 0.3377, 0.7808], ["O", 0.2996, 0.1238, 0.9621], ["La", 0.1436, 0.1714, 0.8648], ["La", 0.777, 0.7002, 0.7506], ["O", 0.6629, 0.6955, 0.8872], ["O", 0.2634, 0.0968, 0.7907], ["O", 0.7186, 0.8699, 0.701], ["La", 0.4846, 0.9839, 0.7263], ["O", 0.0038, 0.6695, 0.8261], ["La", 0.3605, 0.3045, 0.9311], ["O", 0.8142, 0.6738, 0.959], ["O", 0.8092, 0.1778, 0.6207], ["O", 0.7366, 0.1433, 0.8396], ["O", 0.7493, 0.2497, 0.9055], ["O", 0.1387, 0.1396, 0.9131], ["La", 0.1864, 0.1772, 0.6456], ["O", 0.3696, 0.2054, 0.617], ["O", 0.5024, 0.4959, 0.9596], ["O", 0.784, 0.5407, 0.7118], ["O", 0.7288, 0.2879, 0.6934], ["O", 0.1372, 0.3219, 0.6182], ["Be", 0.8524, 0.5281, 0.6278], ["La", 0.0044, 0.6934, 0.6929], ["La", 0.1118, 0.675, 0.7815], ["O", 0.8725, 0.5128, 0.6607], ["La", 0.7798, 0.4574, 0.8141], ["O", 0.2401, 0.8904, 0.6956], ["La", 0.2236, 0.7991, 0.8576], ["Be", 0.8219, 0.8236, 0.6911], ["La", 0.8012, 0.0916, 0.7994], ["La", 0.9773, 0.2128, 0.9307], ["Be", 0.6981, 0.7552, 0.8203]]}, "structure_after_r2scan": {"lattice_angstrom": [[9.567, 5.524, 0.0], [-9.567, 5.524, 0.0], [0.0, 0.0, 48.405]], "sites_fractional": [["Ga", 0.0003, 0.5039, 0.5791], ["Ga", 0.1675, 0.8345, 0.5726], ["Ga", 0.9998, 0.9999, 0.5821], ["Ga", 0.1612, 0.3319, 0.5811], ["Ga", 0.3419, 0.6689, 0.5832], ["Ga", 0.3372, 0.173, 0.5808], ["Ga", 0.4979, 0.4975, 0.5706], ["Ga", 0.6714, 0.8352, 0.5808], ["Ga", 0.5004, 0.0006, 0.5817], ["Ga", 0.6728, 0.3432, 0.5798], ["Ga", 0.8351, 0.6642, 0.5797], ["Ga", 0.8305, 0.1721, 0.5829], ["N", 0.1746, 0.6694, 0.5669], ["N", 0.3347, 0.0036, 0.5667], ["N", 0.1658, 0.1662, 0.5674], ["N", 0.3302, 0.4989, 0.5665], ["N", 0.5048, 0.8356, 0.5674], ["N", 0.5031, 0.3337, 0.5647], ["N", 0.668, 0.6665, 0.5661], ["N", 0.8361, 0.0058, 0.5679], ["N", 0.6643, 0.17, 0.5675], ["N", 0.8368, 0.5046, 0.5645], ["N", 0.9991, 0.8339, 0.5661], ["N", 0.9972, 0.3349, 0.5668], ["Ga", 0.1678, 0.6651, 0.5259], ["Ga", 0.3359, 0.0025, 0.5259], ["Ga", 0.166, 0.1663, 0.5271], ["Ga", 0.3298, 0.4997, 0.5257], ["Ga", 0.5008, 0.8339, 0.5271], ["Ga", 0.5008, 0.3312, 0.5249], ["Ga", 0.669, 0.6691, 0.5253], ["Ga", 0.8342, 0.0022, 0.5273], ["Ga", 0.6671, 0.167, 0.5272], ["Ga", 0.8335, 0.5003, 0.5255], ["Ga", 0.9983, 0.834, 0.5256], ["Ga", 0.9984, 0.3323, 0.5268], ["N", 0.0, 0.5, 0.5128], ["N", 0.1667, 0.8333, 0.5128], ["N", 0.0, 0.0, 0.5128], ["N", 0.1667, 0.3333, 0.5128], ["N", 0.3333, 0.6667, 0.5128], ["N", 0.3333, 0.1667, 0.5128], ["N", 0.5, 0.5, 0.5128], ["N", 0.6667, 0.8333, 0.5128], ["N", 0.5, 0.0, 0.5128], ["N", 0.6667, 0.3333, 0.5128], ["N", 0.8333, 0.6667, 0.5128], ["N", 0.8333, 0.1667, 0.5128], ["Ga", 0.0, 0.5, 0.4723], ["Ga", 0.1667, 0.8333, 0.4723], ["Ga", 0.0, 0.0, 0.4723], ["Ga", 0.1667, 0.3333, 0.4723], ["Ga", 0.3333, 0.6667, 0.4723], ["Ga", 0.3333, 0.1667, 0.4723], ["Ga", 0.5, 0.5, 0.4723], ["Ga", 0.6667, 0.8333, 0.4723], ["Ga", 0.5, 0.0, 0.4723], ["Ga", 0.6667, 0.3333, 0.4723], ["Ga", 0.8333, 0.6667, 0.4723], ["Ga", 0.8333, 0.1667, 0.4723], ["N", 0.1667, 0.6667, 0.4591], ["N", 0.3333, 1.0, 0.4591], ["N", 0.1667, 0.1667, 0.4591], ["N", 0.3333, 0.5, 0.4591], ["N", 0.5, 0.8333, 0.4591], ["N", 0.5, 0.3333, 0.4591], ["N", 0.6667, 0.6667, 0.4591], ["N", 0.8333, 1.0, 0.4591], ["N", 0.6667, 0.1667, 0.4591], ["N", 0.8333, 0.5, 0.4591], ["N", 0.0, 0.8333, 0.4591], ["N", 1.0, 0.3333, 0.4591], ["Ga", 0.1667, 0.6667, 0.4187], ["Ga", 0.3333, 1.0, 0.4187], ["Ga", 0.1667, 0.1667, 0.4187], ["Ga", 0.3333, 0.5, 0.4187], ["Ga", 0.5, 0.8333, 0.4187], ["Ga", 0.5, 0.3333, 0.4187], ["Ga", 0.6667, 0.6667, 0.4187], ["Ga", 0.8333, 1.0, 0.4187], ["Ga", 0.6667, 0.1667, 0.4187], ["Ga", 0.8333, 0.5, 0.4187], ["Ga", 0.0, 0.8333, 0.4187], ["Ga", 1.0, 0.3333, 0.4187], ["N", 0.0, 0.5, 0.4055], ["N", 0.1667, 0.8333, 0.4055], ["N", 0.0, 0.0, 0.4055], ["N", 0.1667, 0.3333, 0.4055], ["N", 0.3333, 0.6667, 0.4055], ["N", 0.3333, 0.1667, 0.4055], ["N", 0.5, 0.5, 0.4055], ["N", 0.6667, 0.8333, 0.4055], ["N", 0.5, 0.0, 0.4055], ["N", 0.6667, 0.3333, 0.4055], ["N", 0.8333, 0.6667, 0.4055], ["N", 0.8333, 0.1667, 0.4055], ["Ga", 0.0, 0.5, 0.365], ["Ga", 0.1667, 0.8333, 0.365], ["Ga", 0.0, 0.0, 0.365], ["Ga", 0.1667, 0.3333, 0.365], ["Ga", 0.3333, 0.6667, 0.365], ["Ga", 0.3333, 0.1667, 0.365], ["Ga", 0.5, 0.5, 0.365], ["Ga", 0.6667, 0.8333, 0.365], ["Ga", 0.5, 0.0, 0.365], ["Ga", 0.6667, 0.3333, 0.365], ["Ga", 0.8333, 0.6667, 0.365], ["Ga", 0.8333, 0.1667, 0.365], ["N", 0.1667, 0.6667, 0.3518], ["N", 0.3333, 1.0, 0.3518], ["N", 0.1667, 0.1667, 0.3518], ["N", 0.3333, 0.5, 0.3518], ["N", 0.5, 0.8333, 0.3518], ["N", 0.5, 0.3333, 0.3518], ["N", 0.6667, 0.6667, 0.3518], ["N", 0.8333, 1.0, 0.3518], ["N", 0.6667, 0.1667, 0.3518], ["N", 0.8333, 0.5, 0.3518], ["N", 0.0, 0.8333, 0.3518], ["N", 1.0, 0.3333, 0.3518], ["H", 0.3333, 1.0, 0.3307], ["H", 0.1667, 0.1667, 0.3307], ["H", 0.3333, 0.5, 0.3307], ["H", 0.5, 0.8333, 0.3307], ["H", 0.6667, 0.6667, 0.3307], ["H", 0.6667, 0.1667, 0.3307], ["H", 0.8333, 0.5, 0.3307], ["H", 0.0, 0.8333, 0.3307], ["H", 1.0, 0.3333, 0.3307], ["Ga", 0.9972, 0.4971, 0.9981], ["Ga", 0.1691, 0.8276, 0.9977], ["Ga", 0.0048, 0.9995, 0.0065], ["Ga", 0.1658, 0.3343, 0.9971], ["Ga", 0.3416, 0.6681, 0.9991], ["Ga", 0.3296, 0.1621, 0.9983], ["Ga", 0.4958, 0.4949, 0.997], ["Ga", 0.6665, 0.8321, 0.0066], ["Ga", 0.4995, 0.0013, 0.0086], ["Ga", 0.6632, 0.3331, 0.9975], ["Ga", 0.8289, 0.6647, 0.9959], ["Ga", 0.8305, 0.1648, 0.9988], ["N", 0.1695, 0.6623, 0.0125], ["N", 0.33, 0.9961, 0.0138], ["N", 0.1671, 0.169, 0.0137], ["N", 0.3331, 0.4982, 0.0126], ["N", 0.503, 0.836, 0.0155], ["N", 0.4963, 0.3296, 0.0124], ["N", 0.6634, 0.6636, 0.0127], ["N", 0.8355, 0.9986, 0.014], ["N", 0.6675, 0.1684, 0.0139], ["N", 0.8311, 0.5007, 0.012], ["N", 0.0006, 0.8292, 0.012], ["N", 0.9969, 0.3298, 0.0123], ["Ga", 0.1666, 0.6651, 0.0525], ["Ga", 0.3302, 0.9997, 0.0541], ["Ga", 0.1689, 0.1699, 0.0538], ["Ga", 0.3333, 0.4991, 0.0525], ["Ga", 0.4985, 0.8316, 0.0557], ["Ga", 0.4999, 0.3332, 0.0524], ["Ga", 0.6661, 0.6631, 0.0534], ["Ga", 0.834, 0.0016, 0.0548], ["Ga", 0.6692, 0.1701, 0.0542], ["Ga", 0.8333, 0.5, 0.0522], ["Ga", 0.9996, 0.83, 0.0532], ["Ga", 0.0009, 0.3342, 0.0525], ["N", 0.0, 0.5, 0.0669], ["N", 0.1667, 0.8333, 0.0669], ["N", 0.0, 0.0, 0.0669], ["N", 0.1667, 0.3333, 0.0669], ["N", 0.3333, 0.6667, 0.0669], ["N", 0.3333, 0.1667, 0.0669], ["N", 0.5, 0.5, 0.0669], ["N", 0.6667, 0.8333, 0.0669], ["N", 0.5, 0.0, 0.0669], ["N", 0.6667, 0.3333, 0.0669], ["N", 0.8333, 0.6667, 0.0669], ["N", 0.8333, 0.1667, 0.0669], ["Ga", 0.0, 0.5, 0.1073], ["Ga", 0.1667, 0.8333, 0.1073], ["Ga", 0.0, 0.0, 0.1073], ["Ga", 0.1667, 0.3333, 0.1073], ["Ga", 0.3333, 0.6667, 0.1073], ["Ga", 0.3333, 0.1667, 0.1073], ["Ga", 0.5, 0.5, 0.1073], ["Ga", 0.6667, 0.8333, 0.1073], ["Ga", 0.5, 0.0, 0.1073], ["Ga", 0.6667, 0.3333, 0.1073], ["Ga", 0.8333, 0.6667, 0.1073], ["Ga", 0.8333, 0.1667, 0.1073], ["N", 0.1667, 0.6667, 0.1205], ["N", 0.3333, 1.0, 0.1205], ["N", 0.1667, 0.1667, 0.1205], ["N", 0.3333, 0.5, 0.1205], ["N", 0.5, 0.8333, 0.1205], ["N", 0.5, 0.3333, 0.1205], ["N", 0.6667, 0.6667, 0.1205], ["N", 0.8333, 1.0, 0.1205], ["N", 0.6667, 0.1667, 0.1205], ["N", 0.8333, 0.5, 0.1205], ["N", 0.0, 0.8333, 0.1205], ["N", 1.0, 0.3333, 0.1205], ["Ga", 0.1667, 0.6667, 0.161], ["Ga", 0.3333, 1.0, 0.161], ["Ga", 0.1667, 0.1667, 0.161], ["Ga", 0.3333, 0.5, 0.161], ["Ga", 0.5, 0.8333, 0.161], ["Ga", 0.5, 0.3333, 0.161], ["Ga", 0.6667, 0.6667, 0.161], ["Ga", 0.8333, 1.0, 0.161], ["Ga", 0.6667, 0.1667, 0.161], ["Ga", 0.8333, 0.5, 0.161], ["Ga", 0.0, 0.8333, 0.161], ["Ga", 1.0, 0.3333, 0.161], ["N", 0.0, 0.5, 0.1742], ["N", 0.1667, 0.8333, 0.1742], ["N", 0.0, 0.0, 0.1742], ["N", 0.1667, 0.3333, 0.1742], ["N", 0.3333, 0.6667, 0.1742], ["N", 0.3333, 0.1667, 0.1742], ["N", 0.5, 0.5, 0.1742], ["N", 0.6667, 0.8333, 0.1742], ["N", 0.5, 0.0, 0.1742], ["N", 0.6667, 0.3333, 0.1742], ["N", 0.8333, 0.6667, 0.1742], ["N", 0.8333, 0.1667, 0.1742], ["Ga", 0.0, 0.5, 0.2146], ["Ga", 0.1667, 0.8333, 0.2146], ["Ga", 0.0, 0.0, 0.2146], ["Ga", 0.1667, 0.3333, 0.2146], ["Ga", 0.3333, 0.6667, 0.2146], ["Ga", 0.3333, 0.1667, 0.2146], ["Ga", 0.5, 0.5, 0.2146], ["Ga", 0.6667, 0.8333, 0.2146], ["Ga", 0.5, 0.0, 0.2146], ["Ga", 0.6667, 0.3333, 0.2146], ["Ga", 0.8333, 0.6667, 0.2146], ["Ga", 0.8333, 0.1667, 0.2146], ["N", 0.1667, 0.6667, 0.2278], ["N", 0.3333, 1.0, 0.2278], ["N", 0.1667, 0.1667, 0.2278], ["N", 0.3333, 0.5, 0.2278], ["N", 0.5, 0.8333, 0.2278], ["N", 0.5, 0.3333, 0.2278], ["N", 0.6667, 0.6667, 0.2278], ["N", 0.8333, 1.0, 0.2278], ["N", 0.6667, 0.1667, 0.2278], ["N", 0.8333, 0.5, 0.2278], ["N", 0.0, 0.8333, 0.2278], ["N", 1.0, 0.3333, 0.2278], ["H", 0.3333, 1.0, 0.2489], ["H", 0.1667, 0.1667, 0.2489], ["H", 0.3333, 0.5, 0.2489], ["H", 0.5, 0.8333, 0.2489], ["H", 0.6667, 0.6667, 0.2489], ["H", 0.6667, 0.1667, 0.2489], ["H", 0.8333, 0.5, 0.2489], ["H", 0.0, 0.8333, 0.2489], ["H", 1.0, 0.3333, 0.2489], ["O", 0.822, 0.7931, 0.6615], ["La", 0.1342, 0.3299, 0.7828], ["O", 0.9907, 0.8022, 0.7708], ["O", 0.3698, 0.1395, 0.6704], ["O", 0.2813, 0.816, 0.9042], ["O", 0.1848, 0.8149, 0.9612], ["O", 0.9323, 0.8492, 0.7135], ["La", 0.5772, 0.6995, 0.9305], ["O", 0.7111, 0.8048, 0.7876], ["La", 0.7462, 0.9889, 0.6514], ["O", 0.4235, 0.1322, 0.9125], ["O", 0.7921, 0.1104, 0.9634], ["La", 0.8294, 0.5009, 0.9316], ["O", 0.3319, 0.4165, 0.6677], ["O", 0.0406, 0.5919, 0.7306], ["O", 0.4876, 0.6898, 0.6721], ["O", 0.4289, 0.1777, 0.7395], ["La", 0.1779, 0.9389, 0.9234], ["O", 0.1064, 0.938, 0.8573], ["La", 0.8625, 0.7067, 0.8664], ["La", 0.3588, 0.8181, 0.653], ["O", 0.0067, 0.0858, 0.7632], ["La", 0.2289, 0.5397, 0.7233], ["Be", 0.7375, 0.441, 0.685], ["O", 0.9821, 0.6991, 0.906], ["La", 0.5446, 0.2255, 0.8691], ["La", 0.5858, 0.0906, 0.9351], ["O", 0.841, 0.6696, 0.6179], ["La", 0.2119, 0.6386, 0.9349], ["O", 0.0725, 0.4355, 0.9055], ["O", 0.5521, 0.9783, 0.6753], ["Be", 0.212, 0.4686, 0.8906], ["O", 0.6152, 0.0532, 0.7687], ["O", 0.7784, 0.4463, 0.864], ["O", 0.5534, 0.7632, 0.8332], ["O", 0.6853, 0.6102, 0.828], ["O", 0.8261, 0.8845, 0.8386], ["O", 0.0318, 0.171, 0.8198], ["O", 0.1789, 0.1125, 0.7011], ["O", 0.3067, 0.7843, 0.8115], ["La", 0.5852, 0.5811, 0.6428], ["La", 0.4286, 0.3289, 0.7056], ["Be", 0.2558, 0.0359, 0.6889], ["O", 0.9141, 0.3529, 0.7892], ["La", 0.692, 0.9453, 0.8687], ["O", 0.375, 0.4728, 0.8048], ["La", 0.0039, 0.3812, 0.6488], ["O", 0.3934, 0.3178, 0.8757], ["Be", 0.8645, 0.818, 0.6295], ["O", 0.2299, 0.5659, 0.7702], ["O", 0.2986, 0.8885, 0.7591], ["O", 0.0108, 0.321, 0.7308], ["O", 0.9219, 0.1396, 0.8819], ["O", 0.9633, 0.1616, 0.6687], ["La", 0.9228, 0.3343, 0.8647], ["La", 0.451, 0.7084, 0.7893], ["O", 0.1631, 0.3249, 0.96], ["O", 0.7069, 0.8165, 0.6172], ["La", 0.9625, 0.1079, 0.7166], ["La", 0.4347, 0.0338, 0.8015], ["O", 0.3531, 0.5468, 0.9064], ["La", 0.8249, 0.3811, 0.7383], ["O", 0.9944, 0.9674, 0.6197], ["La", 0.1779, 0.0022, 0.7465], ["O", 0.1942, 0.42, 0.8608], ["O", 0.6011, 0.4299, 0.6696], ["O", 0.4103, 0.7136, 0.9641], ["O", 0.2059, 0.5763, 0.6728], ["Be", 0.5543, 0.7828, 0.6994], ["O", 0.4224, 0.008, 0.8497], ["La", 0.0176, 0.9492, 0.8097], ["O", 0.3677, 0.6649, 0.6198], ["La", 0.5739, 0.2078, 0.6479], ["O", 0.4586, 0.7613, 0.7242], ["O", 0.9912, 0.4918, 0.9606], ["O", 0.7049, 0.4798, 0.7688], ["La", 0.4612, 0.535, 0.855], ["O", 0.6933, 0.3983, 0.616], ["O", 0.9856, 0.5269, 0.6156], ["Be", 0.3341, 0.555, 0.667], ["O", 0.4801, 0.991, 0.619], ["O", 0.6319, 0.9204, 0.9151], ["O", 0.5483, 0.2754, 0.8171], ["O", 0.6565, 0.3099, 0.9606], ["O", 0.3342, 0.3984, 0.7422], ["La", 0.4541, 0.3429, 0.7807], ["O", 0.2893, 0.1216, 0.9626], ["La", 0.143, 0.1716, 0.865], ["La", 0.7774, 0.7072, 0.7512], ["O", 0.6583, 0.6888, 0.8876], ["O", 0.2599, 0.1015, 0.7918], ["O", 0.7191, 0.8763, 0.7016], ["La", 0.4859, 0.9935, 0.7264], ["O", 0.0034, 0.6735, 0.8269], ["La", 0.3544, 0.3036, 0.9303], ["O", 0.8104, 0.6714, 0.9592], ["O", 0.8093, 0.1798, 0.6207], ["O", 0.7326, 0.1452, 0.8391], ["O", 0.7472, 0.2474, 0.9059], ["O", 0.1317, 0.1354, 0.9136], ["La", 0.1859, 0.1812, 0.6465], ["O", 0.3672, 0.2119, 0.617], ["O", 0.498, 0.4918, 0.9598], ["O", 0.7767, 0.5451, 0.7117], ["O", 0.7038, 0.2855, 0.6956], ["O", 0.1384, 0.3253, 0.6181], ["Be", 0.8486, 0.5261, 0.6286], ["La", 0.0001, 0.6948, 0.6931], ["La", 0.1113, 0.679, 0.7822], ["O", 0.8654, 0.5033, 0.6613], ["La", 0.7795, 0.4611, 0.8144], ["O", 0.2371, 0.8934, 0.6954], ["La", 0.225, 0.8046, 0.8571], ["Be", 0.8209, 0.828, 0.6918], ["La", 0.8, 0.095, 0.7982], ["La", 0.969, 0.2116, 0.9295], ["Be", 0.6967, 0.7601, 0.8212]]}, "definitions": "The barrier for holes is the channel's valence edge less the insulator's, and that for electrons is the insulator's conduction edge less the channel's. By our own rule, the glass's valence edge passes over one filled level for every 20 anions, which in oxides usually puts it 0.2 to 0.7 eV under the highest, and with nitrogen can put it further. Its conduction edge passes over up to as many empty levels that are spread over fewer than ten atoms.", "run_times": ["r²SCAN and HSE06 on the channel's crystal (4 atoms): 11 s on 16 vCPUs (Intel Xeon).", "melt, quench and vibrations of the glass with PET-MAD, 6 runs (96 atoms): 1,559 to 2,398 s each on 4 vCPUs (AMD EPYC).", "r²SCAN relaxation of the glass in the DFT code, 6 runs (96 atoms): 263 to 1,312 s each on 16 vCPUs (Intel Xeon).", "levels of the glass in the DFT code, once with HSE06 and twice with dielectric-dependent PBE0, 6 runs (96 atoms): 370 to 572 s each on 16 vCPUs (Intel Xeon).", "melt and quench of the insulator on the channel with PET-MAD, 10 runs (285 atoms): 829 to 1,765 s each on 16 vCPUs (AMD EPYC, Intel Xeon).", "r²SCAN relaxation of the stack in the DFT code, 10 runs (375 atoms): 429 to 1,520 s each on 16 vCPUs (Intel Xeon)."]}